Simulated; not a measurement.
{"formula": "La2MgP2", "space_group": "P4/mbm", "property": "electric field gradients and quadrupole couplings", "method": {"name": "r²SCAN", "program": "dft", "known_error": "In our tests on 74 crystals, 83 quadrupole couplings of various elements lay typically 10% from the measured ones, and within 25% four times in five, though small ones can be far off."}, "notes": ["The gradients are for atoms at rest. Vzz is the tensor's principal value of largest size. A coupling is the size of eQVzz/h, for the isotope's tabulated quadrupole moment Q (Stone, IAEA, INDC(NDS)-0833, 2021)."], "caution": "Some of these results are doubtful; see the notes after them.", "structure": {"cell": {"a": 7.778, "c": 4.039}, "sites": [["La", "4g", 0.1511, 0.6511, 0], ["Mg", "2b", 0, 0, 0.5], ["P", "4h", 0.3395, 0.8395, 0.5]], "relaxed_in": "r²SCAN", "starting_structure": "a calculated one from the Alexandria database"}, "values": {"sites": {"La": {"Vzz_1e21_V_per_m2": -11.5, "asymmetry": 0.19, "Vzz_axis": "along c", "isotope": "139La", "quadrupole_coupling_size_MHz": 57.2, "highest_NQR_line_MHz": 12.2}, "Mg": {"Vzz_1e21_V_per_m2": -1.01, "asymmetry": 0.0, "isotope": "25Mg", "quadrupole_coupling_size_MHz": 4.87, "highest_NQR_line_MHz": 1.46}, "P": {"Vzz_1e21_V_per_m2": 4.15, "asymmetry": 0.23}}}, "ground_state": {"method": "r²SCAN", "program": "dft", "energy_above_hull_meV_per_atom": 123, "magnetic_order": "none"}, "notes_on_the_results": {"notes": ["At Mg and P, a coarser mesh of k-points may change the gradient by up to a quarter, or by 0.04 × 10²¹ V/m² where it is small."]}, "run_times": {"this_property": ["r²SCAN single point with electric field gradients (10 atoms, 1,620 k-points): 17 s on 16 vCPUs (Intel Xeon).", "r²SCAN single point with electric field gradients (10 atoms, 704 k-points): 35 s on 4 vCPUs (Intel Xeon).", "Together these used 6.9 vCPU-minutes."]}}